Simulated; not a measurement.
{"formula": "BaClF", "space_group": "P4/nmm", "property": "the elastic constants, and the bulk, shear and Young's moduli", "method": {"name": "small strains, starting from the crystal as relaxed in optB88-vdW", "program": "VASP 6.6.1", "run_in": "optB88-vdW", "as_run": ["VASP strained the relaxed crystal, in optB88-vdW."], "in_general": "The cell is strained slightly along each independent direction, its atoms are relaxed, and the elastic constants are read from the stresses, in the ground state's own method and magnetic order. The moduli are Hill's means for a dense polycrystal at 0 K. They say how a perfect crystal gives at first, and nothing of when it yields or breaks. Our DFT code, VASP or ABINIT gives the forces and stresses, and our own scripts fit the constants to them. Outside our DFT code they also relax the atoms, and they correct VASP's stress for its cutoff."}, "notes": ["VASP strained the relaxed crystal, in optB88-vdW."], "structure": {"origin_choice": 2, "cell": {"a": 4.383, "c": 7.25}, "sites": [["Ba", "2c", 0.25, 0.25, 0.2056], ["Cl", "2c", 0.25, 0.25, 0.6479], ["F", "2a", 0.75, 0.25, 0]], "relaxed_in": "optB88-vdW", "starting_structure": "a measured one from the Crystallography Open Database"}, "values": {"bulk_modulus_in_GPa": 48, "shear_modulus_in_GPa": 21, "Young's_modulus_in_GPa": 55}, "notes_on_the_results": {"notes": ["Elastic constants in GPa (atoms relaxed under strains of about 1%, x along a and y in the plane of a and b): C₁₁ = 77.1, C₁₂ = 28.0, C₁₃ = 38.0, C₃₃ = 67.8, C₄₄ = 20.7, C₆₆ = 25.7.", "A polycrystal, by Hill's mean: bulk modulus 47.8 GPa, shear modulus 20.9 GPa, Young's modulus 54.8 GPa, Poisson's ratio 0.31."]}, "run_times": {"this_calculation": ["The learned potential PET-OMat, finite-difference Hessian to precondition DFT's relaxation, 4 runs (6 atoms): 7 to 11 s each on 4 vCPUs, summing to 32 s.", "VASP, optB88-vdW relaxation in a fixed cell for the elastic constants, 4 runs (6 atoms, 128 k-points): from 52 s (2 steps) to 2.3 min (3 steps) on 16 vCPUs, summing to 6.2 min.", "Together these used 1.7 vCPU-hours."]}}